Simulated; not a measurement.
{"formula": "CaTe3O8", "space_group": "C2/c", "property": "vacancy", "of": {"defect": "O vacancy", "site": ["O", "8f", 0.0989, 0.2415, 0.118], "charge": 0}, "method": {"name": "r²SCAN supercell, relaxed in a fixed cell", "program": "dft", "known_error": "In 25 pure metals the vacancy's energy was 0.3 eV from the measured one on average and up to 1.1 eV off, and O's in twelve oxides 0.8 eV and up to 1.9; no alloy or metallic compound was checked, and of magnetic compounds only two oxides, whose O vacancies were 0.3 and 0.9 eV too high."}, "notes": ["It is in a supercell of 72 atoms that repeats every 10.0 Å.", "In the compound the chemical potential of O is at most its element's, and wherever it is lower, the vacancy costs less by as much.", "Only the neutral defect was calculated, though in a crystal with a gap a charged one may cost less.", "An element's sites are numbered in the order in which the structure lists them.", "The values leave out spin–orbit coupling.", "The remaining notes are on the crystal's structure and ground state.", "The gap in r²SCAN is typically 20 to 30% too narrow, by our tests."], "structure": {"cell": {"a": 12.58, "b": 5.693, "c": 10.031, "beta": 115.74}, "sites": [["Ca", "4e", 0, 0.4382, 0.25], ["Te", "4a", 0, 0, 0], ["Te", "8f", 0.2161, 0.0881, 0.858], ["O", "8f", 0.0804, 0.2181, 0.6619], ["O", "8f", 0.0989, 0.2415, 0.118], ["O", "8f", 0.1047, 0.0917, 0.4078], ["O", "8f", 0.1842, 0.3954, 0.9104]], "relaxed_in": "r²SCAN", "starting_structure": "a measured one from the Crystallography Open Database"}, "values": {"formation_energy_with_its_atom_put_in_its_element_eV": 2.01, "the_same_with_no_atom_moved_eV": 2.95, "element_as": "O₂ molecules", "change_of_net_moment_muB": 0.0}, "ground_state": {"method": "r²SCAN", "program": "dft", "energy_above_hull_meV_per_atom": 0, "magnetic_order": "none"}, "notes_on_the_results": {"notes": ["Of the sites that DFT relaxed, the cheapest is O2.", "Relaxing moves the nearest atom, Te, by 0.12 Å inwards.", "The crystal's gap in r²SCAN is 2.92 eV, and the vacancy leaves no level deep in it, and no free electrons or holes. Its filled levels lie up to about 0.3 eV above the valence band, so any electrons that it frees lie there or lower.", "A learned potential (PET-OMat) gave DFT its first guesses, and found no other low minimum by pushing the atoms around this vacancy. Also relaxed: O1, 0.27 eV higher (its largest move is O's 0.51 Å and its shortest new contact is O–Te at 1.98 Å); O3, 1.04 eV higher (its largest move is Te's 0.27 Å, its shortest new contact is Te–Te at 3.11 Å and its highest filled level lies about 0.3 eV above the valence band). A further site was relaxed only with that potential, which puts O4 higher, though it can misrank them.", "The remaining notes are on the crystal's structure and ground state.", "An estimate puts this formula's other structure higher. It rests on a stored DFT result in the DFT code's r²SCAN+rVV10, shifted by a fit to the scale of the DFT code's r²SCAN. Only the shift depends on a structure that a learned potential relaxed."]}, "run_times": {"this_property": ["The learned potential PET-OMat, relaxations of a supercell with a vacancy (71 atoms, 4 defect positions): 76 s on 16 vCPUs (AMD EPYC).", "r²SCAN relaxation in a fixed cell, 5 runs (9 k-points): from 33 s (72 atoms, 7 steps) to 90 s (71 atoms, 13 steps) on 16 vCPUs, summing to 4.4 min.", "r²SCAN single point, 13 runs: from 8 s (24 atoms, 81 k-points) to 50 s (71 atoms, 3×3×3 k-mesh) on 16 vCPUs, summing to 7.0 min.", "r²SCAN single point (24 atoms, 27 k-points): 21 s on 4 vCPUs (AMD EPYC).", "Together these used 3.4 vCPU-hours.", "Its runs, timed or not, include those on the perfect crystal, but not any shared ones behind its element's energy."]}}